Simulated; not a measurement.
{"formula": "TiV5Mo6", "space_group": "Immm", "property": "plasma frequency and Fermi velocity", "method": {"name": "r²SCAN", "program": "The DFT code and BoltzTraP2 26.3.1", "known_error": "In our tests on 28 metals, its plasma frequencies missed the measured ones by 13% in the median and were mostly too high, most of all in the magnets Fe and FeSn, at 1.7 and 2.6 times the measured."}, "notes": ["BoltzTraP2 interpolated the bands from 10774 irreducible k-points. The sums over the Fermi surface are at 300 K, without spin–orbit coupling. The plasma frequency is Drude's, unscreened. All electrons are taken to have one mean free path λ, which isn't calculated. Correlations that make electrons heavier are left out."], "structure": {"cell": {"a": 4.345, "b": 6.146, "c": 13.024}, "sites": [["Ti", "2a", 0, 0, 0], ["V", "2d", 0.5, 0, 0.5], ["V", "4i", 0, 0, 0.3331], ["V", "4j", 0.5, 0, 0.1667], ["Mo", "4h", 0, 0.2449, 0.5], ["Mo", "8l", 0, 0.2525, 0.1688]], "relaxed_in": "r²SCAN", "starting_structure": "a calculated one from the Alexandria database"}, "values": {"plasma_frequency_eV": 6.78, "rms_fermi_velocity_1e5_m_per_s": 5.38, "resistivity_times_mean_free_path_1e-16_ohm_m2": 6.48, "lowest_plasma_frequency_eV": 6.22, "highest_plasma_frequency_eV": 7.49, "resistivity_times_mean_free_path_along_best_axis_1e-16_ohm_m2": 5.46, "resistivity_times_mean_free_path_along_worst_axis_1e-16_ohm_m2": 7.75}, "ground_state": {"method": "r²SCAN", "program": "dft", "energy_above_hull_meV_per_atom": 27, "magnetic_order": "none"}, "notes_on_the_results": {"notes": ["The plasma frequency is 7.49 eV along b, 6.58 along c and 6.22 along a, with a root mean square of 6.78. On their own k-mesh, these sums have 0.88 states per eV and atom at the Fermi level.", "The resistivity times λ is 5.46 × 10⁻¹⁶ Ω m² along b, 6.63 along c and 7.75 along a, with a harmonic mean of 6.48."]}, "run_times": {"this_property": ["r²SCAN single point with band energies, 24 runs (12 atoms, 243 k-points): from 10 s (bands at 77 k-points) to 43 s (bands at 1,077 k-points) on 16 vCPUs (AMD EPYC), summing to 11 min.", "BoltzTraP2, band interpolation and Boltzmann transport, 4 runs (12 atoms, 14 bands): from 7 s (77 irreducible k-points) to 17 s (1,331 irreducible k-points) on 4 vCPUs (AMD EPYC), summing to 46 s.", "BoltzTraP2, band interpolation and Boltzmann transport, 2 runs (12 atoms, 14 bands): 68 s (4,063 irreducible k-points) and 7.5 min (10,774 irreducible k-points) on 32 vCPUs (AMD EPYC).", "Together these used 7.7 vCPU-hours."]}}